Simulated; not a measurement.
{"series": "Guests put into the same voids of amorphous Ni₅₀Zr₅₀, in which only the guest changes", "guest": "Re", "host": "amorphous Ni₅₀Zr₅₀", "what": "One extra Re atom, put in turn into each cell's roomiest void and the roomiest that lies 4.5 Å or more from that, and the lowest way that was found out of the place in which it comes to rest. That can be the site of a host atom, which it has pushed away. These are single hops, often uphill or with neighbours moving too, and not a path across the film.", "method": "Plane-wave PAW DFT in our DFT code, in neutral cells at the host's own lattice, with a Gaussian smearing of 0.1 eV and no vibrational terms. r²SCAN relaxed the atoms to about 0.025 eV/Å, and ran climbing-image elastic bands to 0.06, at the one k-point (¼, ¼, ¼) and without the program's default test that a top has only one unstable direction. Its energies are single points with a search for lower electronic states, on a shifted 2×2×2 mesh, with a smooth cutoff centred on 510 eV, and are extrapolated to no smearing. PBEsol and RPBE have the same structures, scaled to the host's volume in that functional, with no relaxation or search of their own, so a very low barrier can come out negative. They start from r²SCAN's state, or for a foreign guest from V to Ni afresh, with a moment on it.", "search": "The learned potential PET-MAD-S 1.6 let the guest fall, up to six times, to any lower state that it found within 2 Å or behind a barrier under 0.3 eV. It then pulled it in up to 16 directions until it rested in a well 2 Å or more away, and relaxed up to six of those paths. r²SCAN ran up to four of the lowest. From r²SCAN's start, another learned potential then made bands to up to 32 points around the guest, and r²SCAN ran up to three of the lowest. Where r²SCAN met a lower start, both searches proposed again from there, for up to six rounds in all. r²SCAN's lowest band from the last start that moves the guest 1.8 Å or more is given, with any that ends in a well preferred.", "definitions": "The solution energy is the cell's with the guest, less the host's and that of an atom of the guest's element. Where the host relaxed to a lower state once the guest was taken out, that state is the reference (host_settled_by_eV). The barrier is the path's top over its start, and the top over the element is the sum of those two. Any settling of the glass along the path counts in its top and end. An element's reference is its crystal, relaxed in each functional: hexagonal close-packed Re. A rate is (kT/h) exp(−barrier/kT), with that prefactor assumed, for a guest that is already at the start. It ignores the hop back, and so is no rate of diffusion. Neighbours lie within 0.45 Å of the sum of the two covalent radii. Charges and volumes are Bader's, and are null where the program warned of unstable basins at or beside the guest, and for Be, whose charges proved erratic. Moments are Hirshfeld's, and in a host that is otherwise no magnet a small one on the cell alone may be an artefact. atoms_near lists those within 3.6 Å of the guest, by their x, y and z from it in Å. band is at the one k-point, and gives each image's distance of the guest from its start in Å, and its energy in eV. Of the other bands, an unfinished one was usually stopped as too high, so its top is no saddle, and one to no well ends under 0.05 eV below its top. band's_warnings are the program's own codes. estimated_change_at_a_relaxed_volume_eV comes from the pressures and the bulk modulus, and isn't included in any value.", "lab_check": "This missed its check. In 16 scored cases in glasses of metals alone, the main method's mean barrier was on average 48% from the measured activation energy of diffusion (Hahn et al., 1987; Dörner and Mehrer, 1991; Sharma et al., 1994; Faupel et al., 2003; Rigoni et al., 2024), and too low in all, where our mark was 20%. So these single hops' barriers and rates shouldn't be taken for those of long-range diffusion. Changes between guests in one glass were off by a mean of 0.18 eV, or 65% of their measured size, and 8 of the 8 over 0.3 eV had the right sign. Ag's mean barrier in CuZr was 32% over a doubtful measurement that we had set aside beforehand. No solution energy was checked.", "known_errors": "Sites differ, so in nitrides and carbides a case's mean solution energy has a standard error of about 0.24 eV (34% of its typical size), and its mean barrier one of 0.23 eV (18%). In other hosts those are 0.16 eV (26%) and 0.18 eV (16%). A missed path leaves a barrier too high, and a missed site leaves a solution energy too high and usually its barrier too low. A settling of the glass that no run exposed counts as binding, and leaves a solution energy too low. The later rounds of the search lowered the first round's top by over 0.1 eV in 161 of 791 voids. In 5% of hops the motion across the top is chiefly the host's, so the barrier of the guest's own step may differ. In 15 cases, a search twice as hard from another seed moved 90 solution energies by a mean of 0.24 eV (31% of their mean size): 22 down and 14 up by over 0.1 eV, and at worst by 2.0. It moved 88 barriers by a mean of 0.29 eV (22% of their mean size): 22 down and 24 up by over 0.1 eV, and at worst by 2.5. It moved those 15 cases' mean barriers by a mean of 0.16 eV (12% of their mean size). Going from the one k-point to the mesh moved 1309 barriers of voids and vacancies by a mean of 0.05 eV (5% of their mean size), and a 3×3×3 mesh then moved 16 voids' barriers by a mean of 0.02 eV (1% of their mean size). VASP's r²SCAN, on the same structures, differed from 23 barriers by a mean of 0.005 eV (0.5% of their mean size). The test of a top's order left 13 voids' barriers unchanged, 12 of them in metallic glasses. Three more, in trial cells of nitrides, gave no comparison, as the repeat found a lower start. No larger cell was tried.", "the_host": {"cells": "3 periodic cells with no surface, chosen from four or five for a low energy and no strong Bragg peak, though so small a cell can be partly ordered or demixed. Learned potentials quenched them from the melt (NEP89, under 1 GPa, at about 1, 20 and 30 K/ps). The learned PET-MAD-S 1.6 annealed each briefly and kept whichever of 380 or more local disturbances, swaps of unlike atoms among them, lowered it, and r²SCAN relaxed it to about zero stress. Such a glass can still settle further, and a deposited film can be more porous, less pure or crystalline.", "atoms_in_a_cell": {"Ni": 50, "Zr": 50}, "in_r²SCAN_without_spin": {"density_g_cm3": 7.52, "one_cell's_rough_bulk_modulus_GPa": 140, "states_at_the_Fermi_level_per_eV_and_atom": 0.84, "mean_Bader_charges_e": {"Ni": -1.28, "Zr": 1.28}}}, "over_the_voids": {"solution_energy_eV": {"count": 6, "mean": {"r²SCAN": 0.45, "PBEsol": 0.5, "RPBE": 0.47}, "r²SCAN's_range": [0.14, 0.72], "r²SCAN's_standard_error": 0.1, "methods'_agreement_beyond_0.05_eV": {"on_each_member's_sign": {"agree": 6, "disagree": 0}, "on_each_pair's_order": {"agree": 13, "disagree": 1, "too_close_to_tell": 1}}}, "barrier_eV": {"count": 6, "mean": {"r²SCAN": 1.03, "PBEsol": 1.03, "RPBE": 0.93}, "r²SCAN's_range": [0.46], "r²SCAN's_standard_error": 0.19, "methods'_agreement_beyond_0.05_eV": {"on_each_member's_sign": {"agree": 6, "disagree": 0}, "on_each_pair's_order": {"agree": 14, "disagree": 0, "too_close_to_tell": 1}}}, "top_over_the_element_eV": {"count": 6, "mean": {"r²SCAN": 1.48, "PBEsol": 1.52, "RPBE": 1.4}, "r²SCAN's_range": [1.12], "r²SCAN's_standard_error": 0.13, "methods'_agreement_beyond_0.05_eV": {"on_each_member's_sign": {"agree": 6, "disagree": 0}, "on_each_pair's_order": {"agree": 14, "disagree": 1}}}}, "voids": [{"cell": 1, "took_the_site_of_a_host_atom": "Ni", "solution_energy_eV": {"r²SCAN": 0.34, "PBEsol": 0.37, "RPBE": 0.43}, "barrier_eV": {"r²SCAN": 1.02, "PBEsol": 1.02, "RPBE": 1.01}, "top_over_the_element_eV": {"r²SCAN": 1.36, "PBEsol": 1.39, "RPBE": 1.44}, "end_over_start_eV": {"r²SCAN": 0.43, "PBEsol": 0.5, "RPBE": 0.4}, "log10_of_the_hop's_rate_per_s": {"100 °C": {"r²SCAN": -0.8, "PBEsol": -0.8, "RPBE": -0.7, "spread": 0.1}, "400 °C": {"r²SCAN": 5.5, "PBEsol": 5.5, "RPBE": 5.6, "spread": 0.1}}, "in_r²SCAN": {"start's_distance_from_the_void_Å": 1.4, "at_the_start": {"neighbours": {"Ni": {"count": 6, "shortest_Å": 2.41, "mean_Å": 2.67}, "Zr": {"count": 7, "shortest_Å": 2.68, "mean_Å": 3.08}}, "charge_e": -0.95, "volume_Å³": 20.9, "moment_μB": 0.0}, "host_atoms_displaced_over_1_Å_at_the_start": {"Ni": 1}, "rise_in_the_cell's_pressure_on_insertion_GPa": 1.13, "estimated_change_at_a_relaxed_volume_eV": {"solution_energy": -0.05, "barrier": -0.03}, "at_the_top": {"neighbours": {"Ni": {"count": 6, "shortest_Å": 2.46, "mean_Å": 2.6}, "Zr": {"count": 7, "shortest_Å": 2.67, "mean_Å": 3.18}}, "charge_e": -0.8, "volume_Å³": 21.6, "moment_μB": 0.0, "atoms_near": "Ni 0.26 -0.92 -2.27; Ni 2.01 0.75 -1.32; Ni -2.18 1.27 0.26; Ni -2.13 -1.29 0.54; Zr 0.59 -1.82 1.86; Ni -0.87 1.82 -1.82; Zr 2.29 1.13 1.25; Ni 0.24 0.78 2.72; Zr -2.29 -0.51 -1.82; Zr -0.76 2.84 1.44; Zr 3.01 -1.49 0.12; Zr -2.14 -0.07 2.78"}, "moving_most_across_the_top": "Ni, 2.5 Å from the guest", "at_the_end": {"neighbours": {"Ni": {"count": 4, "shortest_Å": 2.47, "mean_Å": 2.57}, "Zr": {"count": 6, "shortest_Å": 2.62, "mean_Å": 2.83}}, "charge_e": -1.4, "volume_Å³": 22.3, "moment_μB": 0.0}, "jump_Å": 2.39, "neighbours_left_behind": 8, "other_atoms_that_moved_over_1_Å": ["Ni 2.2", "Ni 1.9"], "band": [[0.0, 0.0], [0.1, 0.14], [0.3, 0.76], [0.6, 0.98], [0.8, 0.9], [0.9, 0.89], [1.3, 0.95], [1.6, 0.82], [2.0, 0.45], [2.2, 0.4], [2.4, 0.34]], "other_bands'_tops_eV": ["1.12", "1.23", "1.23", "1.27 (unfinished)", "1.43 (unfinished)"], "moved_with_spin": false, "rise_in_the_cell's_pressure_from_start_to_top_GPa": 0.31}}, {"cell": 1, "solution_energy_eV": {"r²SCAN": 0.65, "PBEsol": 0.76, "RPBE": 0.69}, "barrier_eV": {"r²SCAN": 0.46, "PBEsol": 0.44, "RPBE": 0.37}, "top_over_the_element_eV": {"r²SCAN": 1.12, "PBEsol": 1.19, "RPBE": 1.06}, "end_over_start_eV": {"r²SCAN": 0.27, "PBEsol": 0.17, "RPBE": 0.14}, "log10_of_the_hop's_rate_per_s": {"100 °C": {"r²SCAN": 6.6, "PBEsol": 7.0, "RPBE": 7.9, "spread": 1.3}, "400 °C": {"r²SCAN": 9.7, "PBEsol": 9.9, "RPBE": 10.4, "spread": 0.7}}, "in_r²SCAN": {"start's_distance_from_the_void_Å": 1.3, "at_the_start": {"neighbours": {"Ni": {"count": 5, "shortest_Å": 2.45, "mean_Å": 2.65}, "Zr": {"count": 7, "shortest_Å": 2.56, "mean_Å": 3.0}}, "charge_e": -1.02, "volume_Å³": 21.5, "moment_μB": 0.0, "atoms_near": "Ni -0.36 -1.66 -1.77; Ni 1.40 2.02 0.57; Zr 2.02 0.19 -1.57; Ni 1.36 -2.20 -0.13; Ni 0.49 0.76 2.44; Zr -2.55 -0.51 0.39; Zr -0.01 -1.87 2.15; Zr -0.13 2.64 -1.49; Ni -2.40 1.81 -0.60; Zr -1.56 0.59 -2.79; Zr 2.87 -0.25 1.69; Zr -1.01 2.76 1.58"}, "host_atoms_displaced_over_1_Å_at_the_start": {"Ni": 1, "Zr": 1}, "rise_in_the_cell's_pressure_on_insertion_GPa": 1.64, "estimated_change_at_a_relaxed_volume_eV": {"solution_energy": -0.1, "barrier": 0.0}, "at_the_top": {"neighbours": {"Ni": {"count": 4, "shortest_Å": 2.43, "mean_Å": 2.56}, "Zr": {"count": 6, "shortest_Å": 2.58, "mean_Å": 2.85}}, "charge_e": -1.29, "volume_Å³": 22.3, "moment_μB": 0.0, "atoms_near": "Ni 1.01 -2.09 -0.73; Ni 0.90 2.32 0.07; Zr -2.54 -0.41 -0.13; Ni 0.31 1.18 2.31; Zr 1.57 0.34 -2.10; Zr -0.51 -1.89 1.80; Zr 2.44 -0.18 1.13; Ni -0.77 -1.21 -2.28; Zr -0.94 2.49 -1.75; Zr -1.39 2.79 1.22"}, "moving_most_across_the_top": "Ni, 2.6 Å from the guest", "at_the_end": {"neighbours": {"Ni": {"count": 4, "shortest_Å": 2.38, "mean_Å": 2.66}, "Zr": {"count": 7, "shortest_Å": 2.61, "mean_Å": 2.88}}, "charge_e": -1.58, "volume_Å³": 23.4, "moment_μB": 0.0}, "jump_Å": 2.1, "neighbours_left_behind": 4, "other_atoms_that_moved_over_1_Å": ["Ni 2.0", "Zr 1.2", "Zr 1.1"], "band": [[0.0, 0.0], [0.1, 0.03], [0.1, 0.03], [0.4, 0.17], [0.7, 0.29], [0.9, 0.47], [1.1, 0.33], [1.5, 0.25], [1.8, 0.39], [1.9, 0.24], [2.1, 0.12]], "other_bands'_tops_eV": ["0.82 (unfinished)", "1.30 (unfinished)", "1.38 (unfinished)", "1.39 (unfinished)"], "moved_with_spin": false, "rise_in_the_cell's_pressure_from_start_to_top_GPa": 0.03}}, {"cell": 2, "took_the_site_of_a_host_atom": "Ni", "solution_energy_eV": {"r²SCAN": 0.14, "PBEsol": 0.21, "RPBE": 0.25}, "barrier_eV": {"r²SCAN": 1.26, "PBEsol": 1.29, "RPBE": 1.09}, "top_over_the_element_eV": {"r²SCAN": 1.41, "PBEsol": 1.49, "RPBE": 1.34}, "end_over_start_eV": {"r²SCAN": 1.12, "PBEsol": 1.15, "RPBE": 1.0}, "log10_of_the_hop's_rate_per_s": {"100 °C": {"r²SCAN": -4.2, "PBEsol": -4.5, "RPBE": -1.8, "spread": 2.7}, "400 °C": {"r²SCAN": 3.7, "PBEsol": 3.5, "RPBE": 5.0, "spread": 1.5}}, "in_r²SCAN": {"start's_distance_from_the_void_Å": 1.4, "at_the_start": {"neighbours": {"Ni": {"count": 4, "shortest_Å": 2.55, "mean_Å": 2.79}, "Zr": {"count": 8, "shortest_Å": 2.63, "mean_Å": 2.97}}, "charge_e": -1.5, "volume_Å³": 23.8, "moment_μB": 0.0, "atoms_near": "Ni 2.05 -0.96 1.18; Zr -1.33 2.00 -1.08; Ni 1.31 1.77 -1.50; Zr 2.27 -0.62 -1.27; Zr -2.25 -0.12 1.50; Ni 0.32 2.58 0.90; Zr 0.20 -2.86 0.41; Zr -2.41 -1.13 -1.41; Zr -0.09 -0.10 -3.15; Ni 0.34 -1.55 2.75; Zr 0.20 1.15 3.03; Ni -0.15 -2.52 -2.15; Zr 2.85 1.69 0.90"}, "host_atoms_displaced_over_1_Å_at_the_start": {"Ni": 1}, "rise_in_the_cell's_pressure_on_insertion_GPa": 1.02, "estimated_change_at_a_relaxed_volume_eV": {"solution_energy": -0.04, "barrier": -0.05}, "at_the_top": {"neighbours": {"Ni": {"count": 4, "shortest_Å": 2.4, "mean_Å": 2.64}, "Zr": {"count": 8, "shortest_Å": 2.55, "mean_Å": 3.05}}, "charge_e": -1.39, "volume_Å³": 23.0, "moment_μB": 0.0}, "moving_most_across_the_top": "Ni, 2.4 Å from the guest", "at_the_end": {"neighbours": {"Ni": {"count": 4, "shortest_Å": 2.45, "mean_Å": 2.66}, "Zr": {"count": 8, "shortest_Å": 2.56, "mean_Å": 2.99}}, "charge_e": -1.42, "volume_Å³": 23.5, "moment_μB": 0.0}, "jump_Å": 2.47, "neighbours_left_behind": 5, "other_atoms_that_moved_over_1_Å": ["Zr 1.6", "Ni 1.5", "Ni 1.2", "Ni 1.1", "Ni 1.1", "Ni 1.0"], "band": [[0.0, 0.0], [0.5, 0.47], [0.9, 0.68], [1.1, 0.63], [1.1, 0.45], [1.1, 0.44], [1.2, 0.35], [1.6, 0.39], [1.8, 0.61], [2.0], [2.5, 0.99]], "other_bands'_tops_eV": ["1.56", "1.83 (unfinished)", "1.96 (unfinished)", "1.97 (unfinished)", "1.51 (unfinished)"], "moved_with_spin": false, "rise_in_the_cell's_pressure_from_start_to_top_GPa": 0.52}}, {"cell": 2, "solution_energy_eV": {"r²SCAN": 0.72, "PBEsol": 0.79, "RPBE": 0.71}, "barrier_eV": {"r²SCAN": 0.55, "PBEsol": 0.53, "RPBE": 0.5}, "top_over_the_element_eV": {"r²SCAN": 1.27, "PBEsol": 1.32, "RPBE": 1.22}, "end_over_start_eV": {"r²SCAN": 0.44, "PBEsol": 0.48, "RPBE": 0.47}, "log10_of_the_hop's_rate_per_s": {"100 °C": {"r²SCAN": 5.4, "PBEsol": 5.8, "RPBE": 6.1, "spread": 0.7}, "400 °C": {"r²SCAN": 9.0, "PBEsol": 9.2, "RPBE": 9.4, "spread": 0.4}}, "in_r²SCAN": {"start's_distance_from_the_void_Å": 0.5, "at_the_start": {"neighbours": {"Ni": {"count": 4, "shortest_Å": 2.47, "mean_Å": 2.66}, "Zr": {"count": 7, "shortest_Å": 2.51, "mean_Å": 2.83}}, "charge_e": -1.51, "volume_Å³": 22.7, "moment_μB": 0.0, "atoms_near": "Ni -2.43 -0.39 -0.08; Zr -0.58 2.30 -0.82; Zr 2.38 -0.88 0.36; Ni 0.80 -0.16 2.56; Zr -0.67 -2.07 1.59; Ni 2.05 1.65 -0.64; Zr -0.33 -2.00 -1.82; Ni -1.60 0.17 -2.26; Zr -1.77 0.92 2.08; Zr 1.42 0.47 -2.82; Zr 1.35 2.40 1.71"}, "host_atoms_displaced_over_1_Å_at_the_start": {}, "rise_in_the_cell's_pressure_on_insertion_GPa": 1.38, "estimated_change_at_a_relaxed_volume_eV": {"solution_energy": -0.07, "barrier": 0.0}, "at_the_top": {"neighbours": {"Ni": {"count": 4, "shortest_Å": 2.44, "mean_Å": 2.73}, "Zr": {"count": 6, "shortest_Å": 2.65, "mean_Å": 2.82}}, "charge_e": -1.44, "volume_Å³": 24.5, "moment_μB": 0.0}, "moving_most_across_the_top": "the guest", "at_the_end": {"neighbours": {"Ni": {"count": 4, "shortest_Å": 2.52, "mean_Å": 2.72}, "Zr": {"count": 8, "shortest_Å": 2.6, "mean_Å": 3.06}}, "charge_e": -1.34, "volume_Å³": 24.2, "moment_μB": 0.0}, "jump_Å": 2.64, "neighbours_left_behind": 5, "other_atoms_that_moved_over_1_Å": ["Ni 1.4"], "band": [[0.0, 0.0], [0.2, 0.06], [0.4, 0.02], [0.8, 0.18], [1.4, 0.46], [1.9, 0.54], [2.3, 0.59], [2.5, 0.53], [2.6, 0.47]], "other_bands'_tops_eV": ["0.94", "0.94", "0.69 (to no well)", "0.94 (unfinished)", "1.18 (unfinished)"], "proposed_paths_that_gave_no_band": 1, "moved_with_spin": false, "rise_in_the_cell's_pressure_from_start_to_top_GPa": 0.0}}, {"cell": 3, "took_the_site_of_a_host_atom": "Ni", "doubts": ["Some of these results are doubtful; see the notes after them."], "solution_energy_eV": {"r²SCAN": 0.24, "PBEsol": 0.19, "RPBE": 0.19}, "barrier_eV": {"PBEsol": 1.75, "RPBE": 1.63}, "top_over_the_element_eV": {"PBEsol": 1.94, "RPBE": 1.82}, "end_over_start_eV": {"PBEsol": 1.78, "RPBE": 1.61}, "log10_of_the_hop's_rate_per_s": {"100 °C": {"r²SCAN": -10.5, "PBEsol": -10.8, "RPBE": -9.1, "spread": 1.7}, "400 °C": {"r²SCAN": 0.2, "PBEsol": 0.0, "RPBE": 1.0, "spread": 1.0}}, "in_r²SCAN": {"start's_distance_from_the_void_Å": 2.5, "at_the_start": {"neighbours": {"Ni": {"count": 3, "shortest_Å": 2.52, "mean_Å": 2.84}, "Zr": {"count": 8, "shortest_Å": 2.69, "mean_Å": 2.87}}, "charge_e": -1.98, "volume_Å³": 26.2, "moment_μB": 0.0}, "host_atoms_displaced_over_1_Å_at_the_start": {"Ni": 1}, "rise_in_the_cell's_pressure_on_insertion_GPa": 1.12, "estimated_change_at_a_relaxed_volume_eV": {"solution_energy": -0.04, "barrier": -0.04}, "at_the_top": {"neighbours": {"Ni": {"count": 3, "shortest_Å": 2.41, "mean_Å": 2.7}, "Zr": {"count": 6, "shortest_Å": 2.49, "mean_Å": 2.74}}, "charge_e": -1.58, "volume_Å³": 24.4, "moment_μB": 0.0, "atoms_near": "Ni -2.29 0.68 -0.34; Zr -0.68 -2.30 0.68; Ni -0.49 1.40 -2.03; Zr 0.06 2.58 0.51; Zr 2.42 0.73 -1.03; Zr 1.69 0.32 2.13; Zr 0.17 -1.04 -2.53; Zr -1.80 0.49 2.50; Ni -2.02 -1.94 -1.48; Ni 0.12 -1.62 3.10"}, "moving_most_across_the_top": "Ni, 3.5 Å from the guest", "at_the_end": {"neighbours": {"Ni": {"count": 3, "shortest_Å": 2.41, "mean_Å": 2.63}, "Zr": {"count": 6, "shortest_Å": 2.47, "mean_Å": 2.74}}, "charge_e": -1.66, "volume_Å³": 24.5, "moment_μB": 0.0}, "jump_Å": 2.96, "neighbours_left_behind": 7, "other_atoms_that_moved_over_1_Å": [], "band": [[0.0, 0.0], [0.1, 0.08], [0.4, 0.45], [0.8, 1.19], [1.4, 1.52], [1.9, 1.63], [2.2, 1.68], [2.5, 1.69], [2.7, 1.75], [2.8, 1.73], [3.0, 1.7]], "other_bands'_tops_eV": ["2.02", "2.60", "1.43 (to no well)", "2.15 (unfinished)"], "proposed_paths_that_gave_no_band": 1, "moved_with_spin": false, "rise_in_the_cell's_pressure_from_start_to_top_GPa": 0.42}, "notes_on_the_results": {"doubts": ["The end lies under 0.05 eV below the top, on the band or in the single points, so the guest may fall straight back."]}}, {"cell": 3, "doubts": ["Some of these results are doubtful; see the notes after them."], "solution_energy_eV": {"r²SCAN": 0.58, "PBEsol": 0.65, "RPBE": 0.55}, "barrier_eV": {"r²SCAN": 1.17, "PBEsol": 1.15, "RPBE": 0.97}, "top_over_the_element_eV": {"r²SCAN": 1.76, "PBEsol": 1.8, "RPBE": 1.53}, "end_over_start_eV": {"r²SCAN": 0.38, "PBEsol": 0.41, "RPBE": 0.39}, "log10_of_the_hop's_rate_per_s": {"100 °C": {"r²SCAN": -3.0, "PBEsol": -2.6, "RPBE": -0.2, "spread": 2.8}, "400 °C": {"r²SCAN": 4.4, "PBEsol": 4.6, "RPBE": 5.9, "spread": 1.5}}, "host_settled_by_eV": {"r²SCAN": 0.12}, "in_r²SCAN": {"start's_distance_from_the_void_Å": 1.2, "at_the_start": {"neighbours": {"Ni": {"count": 5, "shortest_Å": 2.46, "mean_Å": 2.83}, "Zr": {"count": 8, "shortest_Å": 2.59, "mean_Å": 2.97}}, "charge_e": -1.37, "volume_Å³": 22.7, "moment_μB": 0.0, "atoms_near": "Ni 1.44 1.25 1.55; Ni -0.15 2.49 0.01; Zr -0.12 -1.55 -2.07; Zr -2.49 1.09 0.22; Zr 2.68 -0.82 -0.09; Zr 0.68 -1.26 2.43; Zr -0.62 1.41 -2.48; Ni -1.98 -0.53 2.19; Ni -2.51 -0.75 -1.56; Zr -1.65 -2.56 0.52; Ni 1.02 -2.97 0.43; Zr -0.76 1.87 2.76; Zr 2.51 2.18 -0.83"}, "host_atoms_displaced_over_1_Å_at_the_start": {"Ni": 1, "Zr": 1}, "rise_in_the_cell's_pressure_on_insertion_GPa": 1.44, "estimated_change_at_a_relaxed_volume_eV": {"solution_energy": -0.08, "barrier": -0.02}, "at_the_top": {"neighbours": {"Ni": {"count": 4, "shortest_Å": 2.38, "mean_Å": 2.74}, "Zr": {"count": 8, "shortest_Å": 2.6, "mean_Å": 3.01}}, "charge_e": -1.54, "volume_Å³": 23.4, "moment_μB": 0.0, "atoms_near": "Ni -1.49 -0.06 1.86; Zr -0.61 -2.51 0.30; Zr 2.53 0.67 0.09; Zr -1.63 -0.61 -1.99; Ni 0.88 -0.73 2.40; Zr -0.17 2.55 -0.94; Ni 1.11 0.95 -2.40; Zr 1.47 -1.58 -1.96; Ni -2.78 1.23 -0.59; Zr 0.74 2.00 2.50; Zr 2.53 -2.36 0.90"}, "moving_most_across_the_top": "Ni, 5.8 Å from the guest", "at_the_end": {"neighbours": {"Ni": {"count": 4, "shortest_Å": 2.62, "mean_Å": 2.84}, "Zr": {"count": 7, "shortest_Å": 2.63, "mean_Å": 2.82}}, "charge_e": -1.73, "volume_Å³": 24.5, "moment_μB": 0.0}, "jump_Å": 2.18, "neighbours_left_behind": 7, "other_atoms_that_moved_over_1_Å": ["Ni 2.4", "Zr 1.6", "Ni 1.4"], "band": [[0.0, 0.0], [0.2, 0.15], [1.5, 0.63], [2.0, 0.73], [1.9, 0.83], [1.9, 0.97], [2.0, 1.13], [2.0, 1.21], [2.0, 0.94], [2.1, 0.76], [2.2, 0.45]], "other_bands'_tops_eV": ["1.34", "1.89", "1.34 (unfinished)", "1.48 (unfinished)", "1.93 (unfinished)"], "moved_with_spin": false, "rise_in_the_cell's_pressure_from_start_to_top_GPa": 0.14}, "notes_on_the_results": {"doubts": ["The motion across the top is chiefly that of other atoms, so the barrier of the hopping atom's own step may differ."]}}], "run_times": ["a search for paths on the learned potential PET-MAD-S 1.6 (101 atoms): 4,593 s on 16 vCPUs (AMD EPYC).", "r²SCAN relaxations and elastic bands in our DFT code, for a guest in a void, 13 runs (101 atoms): 48 to 115 s each on one H100.", "searches for saddles and their ends with a learned potential, and not DFT, 6 runs (101 atoms): 75 to 191 s each on one shared H100.", "searches for lower electronic states, and single points in r²SCAN, PBEsol and RPBE, in our DFT code, 7 runs (100 to 101 atoms): 41 to 140 s each on one H100.", "a search for paths on the learned potential PET-MAD-S 1.6 (101 atoms): 2,534 s on 4 vCPUs (AMD EPYC).", "r²SCAN relaxation of an element's crystal in our DFT code (2 atoms): 13 s on 8 vCPUs (AMD EPYC).", "PBEsol relaxation of an element's crystal in our DFT code (2 atoms): 9 s on 8 vCPUs (AMD EPYC).", "RPBE relaxation of an element's crystal in our DFT code (2 atoms): 10 s on 8 vCPUs (AMD EPYC).", "searches for lower electronic states, and single points in r²SCAN, PBEsol and RPBE, in our DFT code, 3 runs (100 atoms): 38 to 57 s each on one H200."]}